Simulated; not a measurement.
{"formula": "HoVO4", "space_group": "I4_1/amd", "property": "relaxed structure and ground state", "method": {"name": "revPBE", "program": "our DFT code", "in_general": "The crystal is relaxed with density functional theory in our DFT code, a plane-wave PAW code, using revPBE, a GGA functional, with spin. DFT starts from a learned potential's guess (PET-MAD or PET-OMat) where that lies near the starting structure, and from the starting structure too where the guess goes far. A few collinear magnetic orders are tried wherever a moment survives, and the relaxation keeps the starting symmetry unless such an order lowers it. All this is at 0 K, for perfectly ordered crystals, without zero-point energy, spin–orbit coupling, a Hubbard U or long-range dispersion forces.", "caveats": ["Holding 4f in the core can leave false steps in formation energy against La and Lu, which keep it in the valence. We haven't measured them in revPBE. A frozen 4f shell overstates the lanthanides' contraction. In our r²SCAN tests against measured cells, insulators' volumes were typically 2% too large with Pr or Nd and 1 to 2% too small with Dy to Tm, against 0.5% too large with Y, La or Lu.", "Our PAW files hold the 4f electrons of Ho in the core, as those of a trivalent ion, so its 4f moments and levels are left out unless a method treats that shell by name."]}, "notes": ["Ho is calculated as trivalent, with its 4f electrons held in the core, so their moment and levels are left out. Its PAW file is pslibrary's, regenerated by Quantum ESPRESSO 7.5's atomic code with an added f projector that was set by agreement with VASP.", "Holding 4f in the core can leave false steps in formation energy against La and Lu, which keep it in the valence. We haven't measured them in revPBE. A frozen 4f shell overstates the lanthanides' contraction. In our r²SCAN tests against measured cells, insulators' volumes were typically 2% too large with Pr or Nd and 1 to 2% too small with Dy to Tm, against 0.5% too large with Y, La or Lu."], "values": {"volume_Å3_per_atom": 13.74, "density_g_per_cm3": 5.64, "formation_energy_eV_per_atom": -2.913, "band_gap_eV": 2.91, "least_direct_gap_eV": 2.91, "magnetic_order_without_4f_moments": "none"}, "structure": {"origin_choice": 2, "cell": {"a": 7.22, "c": 6.324}, "sites": [["Ho", "4a", 0, 0.75, 0.125], ["V", "4b", 0, 0.25, 0.375], ["O", "16h", 0, 0.0661, 0.2008]], "relaxed_in": "revPBE", "starting_structure": "a measured one from the Crystallography Open Database", "before_relaxation": {"space_group": "I4_1/amd", "origin_choice": 2, "cell": {"a": 7.121, "c": 6.293}, "sites": [["Ho", "4a", 0, 0.75, 0.125], ["V", "4b", 0, 0.25, 0.375], ["O", "16h", 0, 0.064, 0.203]]}}, "measured": ["Measured at an unlisted temperature: a = 7.121 Å and c = 6.293 Å (Fuess and Kallel, Journal of Solid State Chemistry 5, 11, 1972; COD 1526061). The relaxed volume is 3.3% larger. In the measured cell, the relaxed fractional coordinates put every atom within 0.02 Å of its measured place."], "notes_on_the_results": {"notes": ["Relaxed HoVO₄: space group I4_1/amd, 12 atoms in the primitive cell, 13.74 Å³ per atom, 5.64 g/cm³", "Neighbours: Ho has 8 O (4 at 2.33 and 4 at 2.45 Å) [distorted HoO₈ triangular dodecahedron]. V has 4 O at 1.73 Å [VO₄ tetrahedron, angles 101 to 114°]. O has 1 V at 1.73 Å and 2 Ho at 2.33 and 2.45 Å. The shortest Ho–V distance is 3.16 Å, Ho–Ho 3.94 Å and V–V 3.94 Å.", "Formation energy: −2.913 eV per atom, from hcp Ho (space group P6_3/mmc), bcc V (space group Im-3m) and O₂ molecules.", "Magnetism: no moments survive from a start with parallel spins. Ho's 4f moment is left out, since its 4f electrons are held in the core.", "Band gap (revPBE): 2.91 eV, direct, at Γ."]}, "run_times": {"this_calculation": ["Our DFT code, revPBE single point, 2 runs (12 atoms): 5 s (4×4×4 k-mesh, spin-polarised) and 5 s (6×6×6 k-mesh) on 4 vCPUs (AMD EPYC).", "Our DFT code, revPBE relaxation (12 atoms, 4×4×4 k-mesh, 6 steps): 10 s on 4 vCPUs (AMD EPYC).", "Our DFT code, revPBE single point with band energies, 2 runs (12 atoms, 4×4×4 k-mesh): 5 s (bands at 9 k-points) and 6 s (bands at 60 k-points) on 4 vCPUs.", "Together these used 2.1 vCPU-minutes."]}}